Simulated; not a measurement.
{"fragment": "Al(CH2CHCH2)Cl", "formula": "AlC3H5Cl", "face": "NiAl(110)", "about": "Part of a network of reactions for the thermal atomic layer deposition of NiAl on itself. The slab was cut from the crystal at rev-vdW-DF2's lattice (a = 2.881 Å), and is 6.2 Å thick, with its lowest 50% of atoms held and Al and Ni outermost. In rev-vdW-DF2 it had the lowest surface energy of 8 endings of 5 low-index faces that aren't polar, each in its smallest cell, at chemical potentials midway between those of the film's equilibria with its two neighbouring solids. In rev-vdW-DF2's tests of this slab with Cl, CO and an adatom, a finer k-mesh than the energies' moved an energy of adsorption by up to 0.02 eV (1.2%), a wider cell (where the site was the same) by 0.01 eV (1.1%), and more held layers by 0.04 eV (2.9%), where the percentages are of those energies' mean size.", "method": "Plane-wave PAW DFT. rev-vdW-DF2 made the structures and vibrations, from starts that learned potentials proposed, and r²SCAN+rVV10, optB88-vdW and RPBE are single points on those structures. optB88-vdW is close kin to rev-vdW-DF2, so their agreement shows little, and RPBE has no dispersion, so it binds large fragments too weakly. A star marks what is adsorbed. Each fragment is alone in its cell on a clean face, where a film that grows is crowded and rough. Energies are electronic, with no zero-point energy unless they say so. The slab is Al32Ni32, with its lowest 32 atoms held, in a cell of 0.94 nm² by 22.5 Å, with a dipole correction. Its k-mesh is 2×2 shifted for structures and 3×3 for energies, which are extrapolated from a Gaussian smearing of 0.2 eV. Each energy had a search for lower electronic states. rev-vdW-DF2's also tested for a magnet, and the other methods have spin only where it found one. Free molecules and solids were relaxed in rev-vdW-DF2 too, in cells and meshes of their own, and each method has one cutoff for them and the slab. Atoms count as bonded within 1.22 times the sum of their covalent radii plus 0.1 Å, and hollows of different stacking aren't told apart. Wavenumbers are with the slab held still, so by the reduced mass the stretch of a bond to one of its atoms is too low, by up to about half where that atom is much the lighter.", "search": "The learned potential PET-MAD relaxed 112 starts, which were made by docking it at random sites. It then tried 96 changes to the lowest. Another learned potential relaxed 144 more starts. DFT relaxed 5 of the proposed structures.", "known_errors": ["Against 9 binding energies of H, O and small molecules on Ru, Rh and Ir, derived from measurements, the mean absolute error was 0.33 eV (29% of the mean size) in rev-vdW-DF2, 0.49 (43%) in r²SCAN+rVV10, 0.33 (29%) in optB88-vdW and 0.29 (25%) in RPBE. In rev-vdW-DF2, all of them were too strong. RPBE's error is mostly that of NH₃ and two alkanes, which it binds too weakly or not at all. In rev-vdW-DF2, 7 differences between them of over 0.2 eV (0.61 on average) were 25% off, and 100% had the right sign. So rev-vdW-DF2 missed our pass mark (0.2 eV and 25%, with differences under 50% off and 85% right in sign). Trends between faces are barely tested. No measured case had a halogen, a precursor or a large ligand, or was on Mo or a compound.", "In all 26 whole reactions that were checked against tabulated enthalpies (of metal halides, carbonyls and RuO₄), all four methods put the way from the gaseous precursor to the film too far uphill, by a mean 1.6 to 1.9 eV a molecule (47% to 57% of the mean size). Their spread doesn't show this error, and how it's shared among the steps is unknown.", "A random 75 early fragments were searched again, about three times as hard and from another seed. In rev-vdW-DF2 that found a state over 0.1 eV lower (3% of a mean formation energy) in 6 of them, by at most 0.8 eV. The larger ones among them had had about 50 to 65 starts on PET-MAD, where later ones have 112."], "first_starts_that_became_something_else_on_PET-MAD": {"AlCl* + CH2CHCH2*": 8, "Al(CH2CHCH2)* + Cl*": 1}, "formation_energy_eV": {"reaction": "Al(solid) + 3 CH4(g) + HCl(g) → Al(CH2CHCH2)Cl* + 4 H2(g)", "rev-vdW-DF2": 0.72, "r²SCAN+rVV10": 0.9, "optB88-vdW": 0.5, "RPBE": 1.95, "range": "1.45 eV, 143% of their mean size (0.40 eV without RPBE)", "signs": "agree"}, "in_rev-vdW-DF2": {"bonded": "Al to 2 Al and 2 Ni; C to 1 Al", "bonds_to_the_slab_Å": {"Al1–Ni(s)": [2.36, 2.53], "Al1–Al(s)": [2.84, 2.88], "C7–Al(s)": [2.46]}, "own_bonds_Å": {"Al1–C2": 2.04, "C2–C5": 1.45, "C5–C7": 1.37, "Al1–Cl10": 2.22}, "bader_charge_e": 0.27, "bader_charges_e": {"Al1": 1.8, "C2": -0.57, "C5": -0.03, "C7": -0.29, "Cl10": -0.83}, "work_function_eV": {"clean": 4.89, "with_it": 4.5}, "d_band_centre_of_the_bonded_atoms_when_clean_eV": -1.53, "largest_move_of_a_slab_atom_Å": 0.23, "wavenumbers_cm-1": "43 56 68 94 100 134 146 181 229 303 408 410 510 652 725 818 940 955 992 1004 1190 1268 1372 1424 1533 2950 3010 3016 3027 3108", "poses_and_their_eV_above_it_on_the_structures_mesh": [["Al to 2 Al and 2 Ni; C to 1 Al", 0.0], ["Al to 2 Al and 2 Ni; Cl to 1 Al", 0.02], ["Al to 2 Al and 2 Ni; Cl to 1 Al", 0.08]], "structure_Å": "Al1 0.00 0.00 1.87; C2 -0.57 1.23 3.39; H3 0.37 1.24 3.97; H4 -1.35 0.67 3.94; C5 -1.00 2.55 2.97; H6 -2.07 2.69 2.80; C7 -0.17 3.60 2.66; H8 0.90 3.55 2.88; H9 -0.60 4.59 2.52; Cl10 1.31 -1.49 2.86; Al(s) -1.87 1.00 -0.09; Al(s) 1.61 -1.44 0.01; Ni(s) -0.92 -1.29 -0.11; Ni(s) 0.70 0.94 -0.19; Al(s) -0.14 3.29 0.22"}, "run_times": ["a search for a fragment's poses with the learned potential PET-MAD (74 atoms): 723 s on 16 vCPUs (AMD EPYC).", "relaxations with a learned potential, and not DFT (74 atoms): 12 s on one shared H100.", "rev-vdW-DF2 relaxation of a slab, 6 runs (64 to 74 atoms): 23 to 204 s each on 16 vCPUs (AMD EPYC).", "rev-vdW-DF2 single point on a slab, with a search for lower electronic states, 4 runs (64 to 74 atoms): 11 to 310 s each on 16 vCPUs (AMD EPYC).", "r²SCAN+rVV10 single point on a slab, with a search for lower electronic states, 2 runs (64 to 74 atoms): 71 to 129 s each on 16 vCPUs (AMD EPYC).", "optB88-vdW single point on a slab, with a search for lower electronic states, 2 runs (64 to 74 atoms): 18 to 49 s each on 16 vCPUs (AMD EPYC).", "RPBE single point on a slab, with a search for lower electronic states, 2 runs (64 to 74 atoms): 17 to 36 s each on 16 vCPUs (AMD EPYC).", "rev-vdW-DF2 force constants of an adsorbate by finite differences in the DFT code, 2 runs (74 atoms): 364 to 426 s each on 16 vCPUs (AMD EPYC)."]}